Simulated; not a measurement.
{"formula": "Na2TiSnCl8", "space_group": "P2/m", "property": "relaxed structure and formation energy", "method": {"name": "r²SCAN+rVV10", "program": "dft"}, "notes": ["A learned potential took the relaxation's first steps, and DFT finished it. No distortion of lower symmetry was looked for, except any that an order of spins or orbitals brings, so the crystal may be unstable against one.", "The values with spin–orbit coupling rest on a further run, with no atom moved. All the others leave it out.", "The hull is built from a list of measured and predicted phases of these elements, in the same method. Most of those were relaxed by a learned potential and then loosely by DFT, which in a few left the potential's cell as it was.", "In our tests the cohesive energies of 22 transition metals missed by 0.4 eV per atom on average, and a compound carries its elements' errors in proportion.", "A label such as Cl1 counts that element's sites, in the structure's order.", "Our list of phases has no other structure of this formula, so none was compared."], "caution": "Some of these results are doubtful; see the notes after them.", "structure": {"cell": {"a": 5.96, "b": 8.022, "c": 6.354, "beta": 91.15}, "sites": [["Na", "2i", 0, 0.2451, 0], ["Ti", "1g", 0.5, 0, 0.5], ["Sn", "1h", 0.5, 0.5, 0.5], ["Cl", "2m", 0.2715, 0, 0.1945], ["Cl", "2n", 0.234, 0.5, 0.1602], ["Cl", "4o", 0.2742, 0.2112, 0.6454]], "relaxed_in": "r²SCAN+rVV10", "before_relaxation": {"source": "a calculated one from the Alexandria database", "space_group": "P2/m", "cell": {"a": 6.281, "b": 8.163, "c": 6.52, "beta": 92.72}, "sites": [["Na", "2i", 0, 0.248, 0], ["Ti", "1g", 0.5, 0, 0.5], ["Sn", "1h", 0.5, 0.5, 0.5], ["Cl", "2m", 0.2573, 0, 0.2119], ["Cl", "2n", 0.2225, 0.5, 0.1726], ["Cl", "4o", 0.2978, 0.209, 0.6543]]}}, "values": {"formation_energy_eV_per_atom": -1.766, "energy_above_hull_meV_per_atom": 53, "cohesive_energy_eV_per_atom": 3.53, "band_gap_eV": 0.42, "gap_is_direct": false, "least_direct_gap_eV": 0.43, "density_g_per_cm3": 2.71, "volume_Å3_per_atom": 25.31, "magnetic_order": "none", "formation_energy_with_spin_orbit_eV_per_atom": -1.763, "band_gap_with_spin_orbit_eV": 0.4, "least_direct_gap_with_spin_orbit_eV": 0.41, "dimensions_of_bonding": 3, "is_polar": false, "nearest_neighbours_Å": {"Ti–Cl": 2.35, "Sn–Cl": 2.65, "Na–Cl": 2.67}, "neighbours": {"Na": "6 Cl (2 at 2.67 and 4 at 2.82 Å) [NaCl₆ octahedron, angles 80 to 94°]", "Ti": "6 Cl (2 at 2.35 and 4 at 2.36 Å) [TiCl₆ octahedron]", "Sn": "6 Cl (2 at 2.65 and 4 at 2.84 Å) [SnCl₆ octahedron, angles 71 to 109°]", "Cl1": "1 Ti at 2.35 Å and 2 Na at 2.82 Å", "Cl2": "1 Sn at 2.65 Å and 2 Na at 2.67 Å", "Cl3": "1 Ti at 2.36 Å, 1 Na at 2.82 Å and 1 Sn at 2.84 Å"}, "shortest_distances_of_other_pairs_Å": {"Na–Na": 3.93}, "lowest_mixture_of_other_formulas": [{"formula": "Na2TiCl6", "space_group": "P2_1/c", "share_of_atoms": 0.75, "formation_energy_eV_per_atom": -2.019, "structure_is_from": "Alexandria"}, {"formula": "SnCl2", "space_group": "Pnma", "share_of_atoms": 0.25, "formation_energy_eV_per_atom": -1.218, "structure_is_from": "the Materials Project"}], "energy_above_that_mixture_meV_per_atom": 53}, "notes_on_the_results": {"notes": ["With a gap as narrow as this crystal's, r²SCAN+rVV10 can put the wrong valley lowest, as it does in Ge.", "Through its 6 Cl, Na shares edges with 2 Na, and corners with 4 Ti and 4 Sn. Through its 6 Cl, Ti shares edges with 2 Sn, and corners with 8 Na. Through its 6 Cl, Sn shares edges with 2 Ti, and corners with 8 Na.", "The formation energy is relative to bcc Na, ω-Ti (lower in r²SCAN+rVV10 than its usual form), grey Sn and Cl₂ molecules.", "No moments survive from a start with parallel spins.", "The band gap is indirect, from the zone-boundary point k = (0.5, 0.5, 0) to the zone-boundary point k = (0, 0.5, 0). The least direct gap lies at the zone-boundary point k = (0.5, 0.5, 0). Here k is in the reciprocal axes of the conventional cell.", "In r²SCAN+rVV10, a gap as narrow as this crystal's is often half the real one, or less."], "on_the_method": {"known_error": "On compounds with a large volume per atom in our tests, it missed measured formation enthalpies by 0.06 eV per atom and volumes by 1.7% on average. Its competing phases and elements may have used any of our builds. Put on one zero, their energies agreed within 0.13 meV per atom in nine of ten, but about one magnetic run in fifty ended in another state."}}, "run_times": {"relaxation_and_ground_state": ["The learned potential PET-MAD, first guess at the structure, which DFT may not use (12 atoms): 16 s on 4 vCPUs (AMD EPYC).", "r²SCAN+rVV10 single point, 2 runs (12 atoms, 36 k-points): 13 s and 36 s (spin-polarised) on 4 vCPUs (Intel Xeon).", "r²SCAN+rVV10 single point, 2 runs (12 atoms): 5 s (144 k-points) and 9 s (192 k-points) on 16 vCPUs.", "r²SCAN+rVV10 relaxation (12 atoms, 60 k-points, 7 steps): 9 s on 16 vCPUs (AMD EPYC).", "r²SCAN+rVV10 single point with band energies, 2 runs (12 atoms, 72 k-points): 9 s (bands at 158 k-points) and 15 s (bands at 38 k-points) on 16 vCPUs (Intel Xeon).", "r²SCAN+rVV10 single point with band energies (12 atoms, 72 k-points, bands at 10 k-points): 13 s on 4 vCPUs (Intel Xeon).", "r²SCAN+rVV10+SOC single point with band energies (12 atoms, 36 k-points, bands at 13 k-points): 13 s on 16 vCPUs (Intel Xeon).", "Together these used 21 vCPU-minutes."]}}